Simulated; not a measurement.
{"formula": "MgGa2Br2Cl6", "space_group": "P-3", "property": "Bader charges", "method": {"name": "r²SCAN+rVV10, with Bader's analysis of the density", "program": "our DFT code", "known_error": "In our tests on over 100 crystals, our DFT code's and VASP's mean charges of an element differed by 0.01 e in the median, and by about 0.3 e at most, in perchlorates, where our DFT code's match a calculation with all the electrons."}, "notes": ["A Bader charge is not an oxidation state: in a salt it's usually smaller, and in an alloy it also counts how the atoms share the space.", "Our own script averages the atoms' charges, and gives any maximum of the density on a bond between two like atoms of a non-metal or metalloid to those atoms.", "The remaining notes are on the crystal's structure and ground state.", "The gap of a halide in r²SCAN+rVV10 is typically 25 to 35% too narrow, by our tests."], "values": {"mean_charges_e": {"Mg": 1.75, "Ga": 1.58, "Br": -0.46, "Cl": -0.67}, "mean_basin_volumes_Å3": {"Mg": 5.6, "Ga": 11.6, "Br": 42.1, "Cl": 30.3}}, "structure": {"cell": {"a": 6.152, "c": 10.577}, "sites": [["Mg", "1a", 0, 0, 0], ["Ga", "2d", "1/3", "2/3", 0.2155], ["Br", "2d", "1/3", "2/3", 0.428], ["Cl", "6g", -0.0034, 0.3295, 0.1387]], "relaxed_in": "r²SCAN+rVV10", "starting_structure": "a calculated one from the Alexandria database"}, "ground_state": {"method": "r²SCAN+rVV10", "program": "our DFT code", "energy_above_hull_meV_per_atom": 39, "magnetic_order": "none"}, "notes_on_the_results": {"notes": ["The basins leave out 15% of the cell, where the density is under 0.001 electrons per bohr³."]}, "run_times": {"this_property": ["Our DFT code, r²SCAN+rVV10 single point with Bader charges (11 atoms, 150 k-points): 13 s on 16 vCPUs (Intel Xeon)."]}}